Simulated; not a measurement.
{"formula": "SrNiO3", "space_group": "P6_3mc", "property": "Bader charges", "method": {"name": "r²SCAN+U (U = 2.4 eV on Ni), with Bader's analysis of the density", "program": "our DFT code", "known_error": "In our tests on over 100 crystals, our DFT code's and VASP's mean charges of an element differed by 0.01 e in the median, and by about 0.3 e at most, in perchlorates, where our DFT code's match a calculation with all the electrons."}, "notes": ["A Bader charge is not an oxidation state: in a salt it's usually smaller, and in an alloy it also counts how the atoms share the space.", "Our own script averages the atoms' charges, and gives any maximum of the density on a bond between two like atoms of a non-metal or metalloid to those atoms.", "The remaining notes are on the crystal's structure and ground state.", "In a compound of low-spin Fe, Co or Ni without moments, the gap in r²SCAN+U can be too wide as well as too narrow."], "caution": "The crystal's structure or ground state is in some doubt; see the notes after the results.", "values": {"mean_charges_e": {"Sr": 1.67, "Ni": 1.48, "O": -1.05}, "mean_basin_volumes_Å3": {"Sr": 16.4, "Ni": 6.5, "O": 12.3}}, "structure": {"cell": {"a": 5.386, "c": 4.765}, "sites": [["Sr", "2b", "1/3", "2/3", 0], ["Ni", "2a", 0, 0, 0.1888], ["O", "6c", 0.1532, 0.8468, 0.4371]], "relaxed_in": "r²SCAN+U (U = 2.4 eV on Ni)", "starting_structure": "a calculated one from the Alexandria database"}, "ground_state": {"method": "r²SCAN+U", "program": "our DFT code", "energy_above_hull_meV_per_atom": 16, "magnetic_order": "none"}, "notes_on_the_results": {"notes": ["The remaining notes are on the crystal's structure and ground state.", "The crystal lies 16 meV per atom above another structure of this formula, one from our own calculations in space group Pnma."]}, "run_times": {"this_property": ["Our DFT code, r²SCAN+U single point with Bader charges (10 atoms, 392 k-points): 18 s on 4 vCPUs (AMD EPYC)."]}}